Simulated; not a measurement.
{"formula": "CaLa5In4", "space_group": "P4/mmm", "property": "magnetic ground state among collinear orders", "method": {"name": "r²SCAN", "program": "dft", "known_error": "On metals with no moment on V to Ni or in an f shell in our tests, it told rightly whether a magnet has a net moment or is an antiferromagnet in 4 of 7, gave moments to 7 of 18 that have no magnetic order, and made weak magnets' moments several times too large. Its competing phases and elements may have used any of our builds. Put on one zero, their energies agreed within 0.13 meV per atom in nine of ten, but about one magnetic run in fifty ended in another state."}, "notes": ["The moments are spins alone, and a site's is that within a sphere whose radius is about 0.4 of its atom's shortest bond.", "A label such as La2 counts that element's sites, in the structure's order.", "r²SCAN can give a metal moments that are too large, or that the real one lacks, and can choose the wrong order."], "caution": "Some of these results are doubtful; see the notes after them.", "values": {"magnetic_order": "antiferromagnetic", "kind_of_order_is_decided_in_this_method": true, "net_moment_μB_per_formula_unit": 0.0, "site_moments_μB": {"La2": [0.34, -0.34], "In1": [0.03, -0.03]}, "list_of_orders": [{"order": "the ground state's order (spins opposed in none of the La2–La2 pairs at 4.00 Å, all at 5.17 Å and all at 15.48 Å)", "energy_meV_per_magnetic_atom": -13.3}, {"order": "spins opposed in none of the La2–La2 pairs at 4.00 Å, all at 5.17 Å and none at 15.48 Å", "energy_meV_per_magnetic_atom": -10.5}, {"order": "spins opposed in half of the La2–La2 pairs at 4.00 Å, all at 5.17 Å and none at 15.48 Å (0.2 μB on La)", "energy_meV_per_magnetic_atom": -0.1}, {"order": "spins opposed in none of the La2–La2 pairs at 4.00 Å, none at 5.17 Å and all at 15.48 Å (0.2 μB on La)", "energy_meV_per_magnetic_atom": -0.1}, {"order": "parallel spins (0.2 μB on La)", "energy_meV_per_magnetic_atom": 0}]}, "structure": {"cell": {"a": 3.992, "c": 20.632}, "sites": [["Ca", "1a", 0, 0, 0], ["La", "1d", 0.5, 0.5, 0.5], ["La", "2h", 0.5, 0.5, 0.123], ["La", "2h", 0.5, 0.5, 0.3106], ["In", "2g", 0, 0, 0.2131], ["In", "2g", 0, 0, 0.4054]], "relaxed_in": "r²SCAN", "starting_structure": "a calculated one from the Alexandria database"}, "ground_state": {"method": "r²SCAN", "program": "dft", "energy_above_hull_meV_per_atom": 94}, "notes_on_the_results": {"notes": ["By their coarse meshes of k-points, the list's energies can be several meV off.", "Spins are parallel out to 3.99 Å, and opposed in all of the La2–La2 pairs at 5.08 Å and in none at 5.65 Å. The spins form alternating (001) layers, 5.1 to 15.6 Å apart.", "This is the lowest state found from 13 collinear starts. The list's distances and energies, per magnetic atom, are from rougher runs with fewer k-points, on the structure relaxed from parallel spins. With the two compared states relaxed and with the full k-points, this state lies 14.4 meV per magnetic atom below parallel spins. The list leaves out further states, from +3.9 up. The atoms that count as magnetic here are 2/5 of the La."]}}